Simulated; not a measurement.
{"formula": "Mg2TeS", "space_group": "P3m1", "property": "point defect", "of": {"defect": "F on Te's site"}, "method": {"name": "HSE06 supercell at one k-point, with the atoms held where r²SCAN+rVV10 left them after a search in PBEsol, and corrected for its size", "program": "VASP 6.6.1, with our DFT code for the band gap and the permittivities, and pydefect 0.10.1 for the correction"}, "notes": ["Charges from +1 to −1 were calculated, in a supercell of 48 atoms whose images lie 11.0 Å apart. There, at one mean-value k-point, away from Γ, VASP relaxed eleven defect structures with PBEsol, and then, with r²SCAN+rVV10, the best at each charge that the defect held. A relaxation stops, often at its first step in the second functional, once it is predicted to gain under 4 meV more in the first or 8 meV in the second, and that gain is counted. One that runs out of steps may have up to 50 meV left. The size correction (after Kumagai and Oba) uses a static permittivity of 7.0 to 7.7 by axis.", "Only the nearest neighbours are listed, so longer bonds may be left out.", "The remaining notes are on the crystal's structure and ground state.", "The gap in r²SCAN+rVV10 is typically 20 to 30% too narrow, by our tests.", "With spin–orbit coupling a gap in r²SCAN+rVV10 is usually too narrow, so it needn't be nearer the real one than the gap without."], "caution": "The crystal's structure or ground state is in some doubt; see the notes after the results.", "values": {"host_band_gap_eV": 2.4, "stable_charges": [1, -1], "transition_levels": [{"charges": "+1/-1", "above_valence_band_eV": 2.2, "below_conduction_band_eV": 0.2}]}, "structure": {"cell": {"a": 4.275, "c": 6.96}, "sites": [["Mg", "1a", 0, 0, 0], ["Mg", "1b", "1/3", "2/3", 0.4371], ["Te", "1a", 0, 0, 0.5984], ["S", "1b", "1/3", "2/3", 0.0867]], "relaxed_in": "r²SCAN+rVV10", "starting_structure": "a calculated one from the Open Quantum Materials Database"}, "ground_state": {"method": "r²SCAN+rVV10", "program": "our DFT code", "energy_above_hull_meV_per_atom": 91, "magnetic_order": "none"}, "notes_on_the_results": {"notes": ["VASP then ran HSE06 on three of the defect's structures and on the perfect cell, with the atoms held. Those are the states that were stable in r²SCAN or might become so, and the hybrid hasn't tested any other charge. The valence-band top is the perfect cell's highest level, moved by r²SCAN's step from its k-point to the true top, and the gap of 2.4 eV is HSE06's by our DFT code. These values leave out spin–orbit coupling, which narrows the ground state's gap by 0.27 eV.", "As the Fermi level rises through the gap, the defect's charge goes from +1 to −1. (+1/−1) lies 2.20 eV above the valence-band top and 0.20 eV below the conduction-band bottom. It takes more than one electron at once (negative U), and there the charge 0 lies 0.13 eV higher by a hydrogen-like estimate.", "Counting from the valence-band top, the study from r²SCAN+rVV10's energies, in the same gap, has (+1/−1) at 2.17 eV.", "At a charge of +1, it has 3 Mg at 2.07 Å, where Te had 4 Mg at 2.71 to 2.80 Å (of which 1 Mg is now 4.82 Å away), and lies 1.0 Å off the site, and one Mg atom has moved 1.0 Å away from the defect's site. At a charge of −1, it has 2 Mg at 1.88 to 2.01 Å, where Te had 4 Mg at 2.71 to 2.80 Å (of which 2 Mg are now 3.08 to 3.19 Å away), and lies 1.0 Å off the site, and one Mg atom has moved 0.9 Å towards the defect's site.", "The remaining notes are on the crystal's structure and ground state.", "Another structure of this formula, one from Alexandria in space group I-42d, lies 35 meV per atom below the crystal."], "on_the_method": {"known_error": "Twenty donors' levels were 0.13 eV from measured ones on average, but the eight deeper than 0.1 eV were 0.3 off and the worst 1.2."}}, "run_times": {"this_property": ["Our DFT code, r²SCAN single point, 2 runs (4 atoms): 9 s (108 k-points) and 10 s (450 k-points) on 4 vCPUs (AMD EPYC).", "Our DFT code, r²SCAN single point with band energies, 2 runs (4 atoms, 108 k-points): 6 s (bands at 3 k-points) and 11 s (bands at 69 k-points) on 4 vCPUs (AMD EPYC).", "Our DFT code, HSE06 single point (4 atoms, 108 k-points): 23 s on 16 vCPUs (Intel Xeon).", "Our DFT code, r²SCAN single point with band energies (4 atoms, 240 k-points, bands at 4 k-points): 4 s on 4 vCPUs (Intel Xeon).", "Our DFT code, r²SCAN DFPT Γ-point phonons, permittivity and Born charges with their ground state (4 atoms, 196 k-points, further k-points of its own for the field's response): 49 s on 4 vCPUs (Intel Xeon).", "pydefect, finite-size charge corrections, 12 runs: 1 to 3 s each on 4 vCPUs (AMD EPYC), summing to 25 s.", "Its runs, timed or not, include those on the perfect crystal, and the semilocal search for the defect's structures."]}}